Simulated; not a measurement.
{"material": "amorphous Sn₄₈Zn₃₇Ge₁₅ oxide", "nominal_atomic_percent": {"Ge": 5.7, "O": 61.98, "Sn": 18.25, "Zn": 14.07}, "how_its_cells_were_made": "The learned potential PET-MAD-S 1.6 cooled 6 melts of about 100 atoms (starting temperature 3200 to 3900 K) at 70 to 86 K/ps, with its pressure corrected to DFT's, to 45% of their starting temperature, and then to 300 K in a few ps. VASP, in r²SCAN+rVV10 without spin, then relaxed each glass's atoms and volume at 0 K. Springs kept the hot anions from pairing. So fast a quench leaves more disorder than a real glass has, and the composition may really crystallise or unmix.", "cells": 6, "density": {"method": "The volume that VASP's r²SCAN+rVV10 gave after the learned potential's quench.", "known_error": "It was 4% from the measured density (root mean square) in 45 oxide glasses and dense films.", "g_per_cm3": 6.09}, "thermal_conductivity": {"method": "Calculated by the harmonic theory of Allen and Feldman, in r²SCAN+rVV10 without spin, by our plane-wave PAW DFT code. That relaxed each cell's atoms again at its volume, to 0.003 eV/Å, and found its force constants by perturbation theory, at 500 eV and Γ. They were interpolated to 4×4×4 wavevectors, with the long-ranged forces of the Born charges. A mode's diffusivity sums its couplings to the others by the heat flux, and we gave that sum's delta function a Gaussian's standard deviation of 1 to 1.1 meV, which is four spacings of the lower half of the modes. The modes have Bose–Einstein statistics, and the structure is frozen at every temperature. Anharmonicity, the long free paths of sound waves, any electrons' heat and a film's interfaces are left out.", "known_error": "It usually reads low, and it failed its check on films. For about 55 bulk oxide glasses at room temperature, it gave a median 0.8 of the measured value, and 0.65 to 1.1 for eight in ten. About a quarter of those were measured as diffusivities, which we multiplied by our own heat capacities. For 19 oxide and nitride films the median was 0.8 too, but that range was 0.5 to 1.6, and it predicted the changes between one laboratory's films no better than assuming none. In–Zn and In–Ga–Zn oxides read 0.45 to 0.75, and no oxide of Hf or Zr could be checked. Other temperatures are nearly unchecked, and the cold values can be much lower still, as Si₃N₄'s was at 100 K.", "numerical_tests": "In tests on three to fourteen oxide cells each, other k-points, a higher cutoff or HSE06 moved the value at 300 K by under 2%. Twice the atoms moved Al₂O₃'s by 2%, and SiO₂'s by −1 ± 8%. VASP's force constants, with our own sum, agreed within 3% in two cells.", "cautions": ["Some of these results are doubtful; see the notes after them."], "at_300_k_w_per_m_k": 0.804, "its_standard_error_over_the_cells": 0.02, "by_cell_at_300_k_w_per_m_k": {"1": 0.821, "2": 0.72, "3": 0.817, "4": 0.847, "5": 0.786, "6": 0.833}, "thermal_diffusivity_at_300_k_mm2_per_s": 0.313, "by_temperature_w_per_m_k": {"100 K": 0.453, "150 K": 0.597, "200 K": 0.693, "250 K": 0.758, "300 K": 0.804, "400 K": 0.86, "500 K": 0.89, "600 K": 0.908}, "notes_on_the_results": {"cautions": ["In cell 6, some interpolated modes away from Γ are imaginary, and are left out."]}}, "minimum_thermal_conductivity": {"method": "Cahill and Pohl's formula, for comparison, with the speeds of sound from Voigt's averages of VASP's r²SCAN+rVV10 elastic constants. For those a learned potential proposed how the ions follow a strain.", "known_error": "For about 75 oxides and nitrides, the value at 300 K was a median 1.0 times the measured one, and 0.7 to 1.6 for eight in ten. Such cells' Young's moduli average about a fifth under the measured ones, so the speeds are probably a tenth low.", "longitudinal_and_transverse_speeds_km_per_s": [5.12, 2.63], "at_300_k_w_per_m_k": 0.97, "at_high_temperature_w_per_m_k": 1.1}, "thermodynamics": {"method": "Our harmonic sums over the same r²SCAN+rVV10 modes of our DFT code, at constant volume.", "known_error": "They weren't checked against measurements. They leave out anharmonicity, expansion, the glass transition and the configurational entropy.", "heat_capacity_j_per_g_k": {"100 K": 0.184, "150 K": 0.269, "200 K": 0.335, "250 K": 0.385, "300 K": 0.422, "400 K": 0.469, "500 K": 0.496, "600 K": 0.512}, "vibrational_entropy_at_300_k_j_per_k_and_mole_of_atoms": 20.6, "zero_point_energy_mev_per_atom": 67.2}, "vibrations": {"method": "Our sums over the same harmonic r²SCAN+rVV10 modes and Allen–Feldman diffusivities of our DFT code, with the cells pooled. A participation ratio is 1 where all atoms share a mode's energy equally.", "known_error": "They weren't checked against measurements. In four cells of various glasses, VASP's wavenumbers agreed within about 5 cm⁻¹ (root mean square). So small a cell describes the lowest band poorly, and overstates a localised mode's participation ratio.", "columns": ["per cent of the modes", "their mean diffusivity in mm²/s", "per cent of the conductivity at 300 K", "their mean participation ratio at Γ", "per cent of the infrared intensity at Γ, by the Born charges of every cell"], "by_wavenumber_per_cm": {"0 to 50": [1.7, 0.872, 6.4, 0.18, 0.3], "50 to 100": [8.2, 0.471, 16.0, 0.27, 1.2], "100 to 150": [10.7, 0.414, 18.1, 0.33, 2.3], "150 to 200": [9.8, 0.398, 15.4, 0.39, 4.3], "200 to 250": [9.3, 0.328, 11.6, 0.41, 5.6], "250 to 300": [8.1, 0.256, 7.6, 0.39, 7.7], "300 to 350": [6.5, 0.204, 4.6, 0.32, 7.0], "350 to 400": [5.1, 0.174, 2.9, 0.25, 8.4], "400 to 450": [5.5, 0.197, 3.3, 0.25, 12.0], "450 to 500": [6.0, 0.242, 4.0, 0.26, 11.5], "500 to 550": [6.0, 0.234, 3.6, 0.25, 9.3], "550 to 600": [5.3, 0.213, 2.6, 0.21, 7.4], "600 to 650": [4.3, 0.169, 1.5, 0.16, 5.9], "650 to 700": [4.3, 0.144, 1.2, 0.13, 5.1], "700 to 750": [3.4, 0.112, 0.6, 0.09, 4.4], "750 to 800": [3.1, 0.09, 0.4, 0.08, 4.3], "800 to 850": [2.0, 0.056, 0.2, 0.05, 1.8], "850 to 900": [0.6, 0.029, 0.0, 0.02, 1.1], "900 to 950": [0.1, 0.013, 0.0, 0.02, 0.2], "950 to 1000": [0.1, 0.014, 0.0, 0.01, 0.1]}}, "dielectric_response": {"method": "Perturbation theory in r²SCAN+rVV10 by our DFT code, on a shifted 2×2×2 mesh, with the ions' part from the harmonic modes at Γ. One soft mode can dominate that part in a cell, so these are medians over every cell.", "known_error": "These weren't themselves checked against measurements. In 356 oxide cells both constants were a median 2% above those of a method in VASP, whose static constant erred by about 25% against measured oxides. That one was 1.6 to 1.8 times too high for five of nine films with much La or Zr, and only 0.4 to 0.6 of the four highest measured constants, those of Nb₂O₅, SrTa₂O₆, LaLuO₃ and a bismuth borate.", "electronic_dielectric_constant": 4.14, "static_dielectric_constant": 16.4, "mean_born_charges_e": {"Ge": 3.54, "O": -2.03, "Sn": 4.07, "Zn": 2.22}}, "run_times": ["r²SCAN+rVV10 relaxation, perturbation theory with a field and Allen–Feldman sums in our DFT code, 6 runs (97 to 100 atoms): 520 to 1,464 s each on 16 vCPUs (AMD EPYC, Intel Xeon)."]}